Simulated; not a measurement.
{"formula": "Ta2MoCr", "space_group": "P4/mmm", "property": "magnetic ground state among collinear orders", "method": {"name": "r²SCAN", "program": "dft", "known_error": "On metals of V to Ni other than oxides and halides in our tests, it told rightly whether a magnet has a net moment or is an antiferromagnet in 82 of 96, made strong magnets' net moments 14% too large on average, and gave moments to 13 of 22 that have no magnetic order. Its competing phases and elements may have used any of our builds. Put on one zero, their energies agreed within 0.13 meV per atom in nine of ten, but about one magnetic run in fifty ended in another state."}, "notes": ["The moments are spins alone, and a site's is that within a sphere whose radius is about 0.4 of its atom's shortest bond.", "The values with spin–orbit coupling rest on a further run, with no atom moved and the spins started along c. All the others leave it out.", "r²SCAN puts the magnetic metals Cr, Fe and Co too low in energy beside many of their compounds, so one that has been made can seem unstable, most of all where that element is among its competing phases.", "Plain r²SCAN's moments in the antiferromagnetic metals that we tested were about right where the measured ones are large, but 1 to 2 μB too high where those are about 2 μB or less. Plain r²SCAN also gives moments, small or large, to many metals that have no magnetic order."], "caution": "Some of these results are doubtful; see the notes after them.", "values": {"magnetic_order": "antiferromagnetic", "kind_of_order_is_decided_in_this_method": true, "net_moment_μB_per_formula_unit": 0.0, "site_moments_μB": {"Ta": [0.16, -0.16], "Cr": [1.07, -1.07]}, "with_spin_orbit": {"sizes_of_spin_moments_μB": {"Ta": 0.16, "Cr": 1.09}}, "without_it_on_the_same_k_points": {"sizes_of_spin_moments_μB": {"Ta": 0.16, "Cr": 1.13}}, "list_of_orders": [{"order": "the ground state's order (spins opposed in none of the Cr–Cr pairs at 3.15 Å and 1/3 at 6.31 Å)", "energy_meV_per_magnetic_atom": -11.6}, {"order": "spins opposed in half of the Cr–Cr pairs at 3.15 Å and none at 6.31 Å (0.7 μB on Cr)", "energy_meV_per_magnetic_atom": -1.2}, {"order": "parallel spins (0.5 μB on Cr)", "energy_meV_per_magnetic_atom": 0}, {"order": "no moments", "energy_meV_per_magnetic_atom": 3.9}]}, "structure": {"cell": {"a": 3.16, "c": 6.324}, "sites": [["Ta", "2g", 0, 0, 0.2561], ["Mo", "1c", 0.5, 0.5, 0], ["Cr", "1d", 0.5, 0.5, 0.5]], "relaxed_in": "r²SCAN", "starting_structure": "a calculated one from the Alexandria database"}, "ground_state": {"method": "r²SCAN", "program": "dft", "energy_above_hull_meV_per_atom": 85}, "notes_on_the_results": {"notes": ["By their coarse meshes of k-points, the list's energies can be several meV off.", "Spins are parallel out to 4.47 Å, and opposed in 1/3 of the Cr–Cr pairs at 6.32 Å and in half at 7.07 Å. The spins form alternating (001) layers, 6.3 Å apart.", "This is the lowest state found from 13 collinear starts. The list's distances and energies, per Cr, are from rougher runs with fewer k-points, on the structure relaxed from parallel spins. With the two compared states relaxed and with the full k-points, this state lies 15.9 meV per Cr below parallel spins."]}}